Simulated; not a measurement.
{"formula": "PbFe12O19", "space_group": "P6_3/mmc", "property": "the paramagnet's gap, local moments and mass enhancement, from its d electrons' repulsion", "method": {"name": "DFT+DMFT, starting from the crystal as relaxed in r²SCAN+U (U = 2.5 eV on Fe)", "program": "w2dynamics 1.1.5; Quantum ESPRESSO 7.5; TRIQS 4.0.2", "settings": {"double_counting": "following", "bands": "pbesol", "kelvin": 600, "anion_u": true}, "run_in": "PBEsol+DMFT at 600 K", "by_quantity": ["band gap: PBEsol+DMFT at 600 K, paramagnetic"], "in_general": "Dynamical mean-field theory solves open d shells' density–density repulsion by quantum Monte Carlo, without magnetic order, spin–orbit coupling or correlations between atoms. It starts from DFT, with a fixed U lowering anions' p levels. U is from linear response (±0.5 eV), and J 70% of the atom's. Gaps are mostly within 1 eV of measurement (Fe₂O₃'s is nearly doubled), γ within about threefold. Some Mott insulators stay metallic. This calculation starts from PBEsol's bands. In our tests its gaps on r²SCAN's and PBEsol's bands differed by up to about 0.8 eV, either way. On r²SCAN's its γ was lower in 9 of 10 metals, typically by 15%, and so further below measurement in 8. On r²SCAN's bands over a third of the high-spin oxides of Mn, Fe and Co didn't settle, and so got no values. On PBEsol's, the fluoride MnF₂'s gap is 2 to 4 eV too narrow. Quantum ESPRESSO gives the bands and U. TRIQS gives the orbitals and lattice sums, and w2dynamics the Monte Carlo, which TRIQS repeats. Our own scripts run the loop, fit the self-energy, and derive gaps, masses and γ.", "caveats": ["A broad band may give none, though it holds many states. The gap is found from a self-energy that is continued from imaginary frequencies, so gaps that differ by under about 0.4 eV may differ only by noise.", "Hund's coupling, the double counting and the use of a U on anions were chosen here to suit measured gaps, masses and heat capacities, perhaps including this crystal's."]}, "values": {"paramagnet's_state_by_DMFT_(insulator_semimetal_bad_metal_damped_metal_or_Fermi_liquid)": "insulator", "paramagnet's_gap_by_DMFT_in_eV": 3.6, "magnetic_ions'_share_of_the_states_at_the_poorer_edge_of_the_gap_by_DMFT_taken_as_0_if_there_is_no_gap_or_a_wide_band_sets_it_in_%": 42, "mass_enhancement_by_DMFT": null, "electronic_heat_capacity_coefficient_γ_by_DMFT_per_formula_unit_in_mJ/(mol_K²)": null, "paramagnet's_largest_lasting_local_moment_along_one_axis_by_DMFT_in_μB": 4.7, "largest_instantaneous_local_moment_along_one_axis_by_DMFT_in_μB": 4.74}, "structure": {"cell": {"a": 5.906, "c": 23.056}, "sites": [["Pb", "2c", "1/3", "2/3", 0.25], ["Fe", "2a", 0, 0, 0], ["Fe", "2b", 0, 0, 0.25], ["Fe", "4f", "1/3", "2/3", 0.5272], ["Fe", "4f", "1/3", "2/3", 0.6909], ["Fe", "12k", 0.1687, 0.3374, 0.1091], ["O", "4e", 0, 0, 0.152], ["O", "4f", "1/3", "2/3", 0.0552], ["O", "6h", 0.8178, 0.6356, 0.25], ["O", "12k", 0.1568, 0.3136, 0.5525], ["O", "12k", 0.4966, 0.9932, 0.1507]], "relaxed_in": "r²SCAN+U (U = 2.5 eV on Fe)", "starting_structure": "a calculated one from the Materials Project"}, "notes_on_the_results": {"notes": ["DFT+DMFT of the paramagnet at 600 K, by w2dynamics and TRIQS on Quantum ESPRESSO's PBEsol bands without spin. The p levels are lowered by a fixed U, from linear response in other compounds: 8 eV on O. The d shells have U from linear response and J at 70% of the free atom's: 7.3 and 0.82 eV for Fe1; 7.4 and 0.82 eV for Fe2; 7.3 and 0.82 eV for Fe3; 7.4 and 0.82 eV for Fe4; 7.3 and 0.82 eV for Fe5.", "The paramagnet is an insulator, with a gap of 3.6 eV, where the bands have none. In their nearest 0.5 eV, the main bodies of states are 6% Fe1 d, 2% Fe2 d, 1% Fe3 d, 7% Fe4 d and 27% Fe5 d on the filled side and 3% Fe1 d, 19% Fe2 d, 4% Fe3 d, 14% Fe4 d and 46% Fe5 d on the empty one.", "Fe1's d shell holds 5.27 electrons with its share of the bonds (6.15 in the bands), and that number fluctuates by ±0.49. Electrons in each orbital, lowest level first (x lies along a, and z at right angles to a and b): t₂g (dz²) 1.03; t₂g 1.03 × 2; eg 1.10 × 2.", "Fe1's moment is 4.74 μB at any instant, as a root mean square along one axis, and 4.71 μB of that lasts rather than being screened. Its d states peak at about −4.5, −2.1, +2.6 and +3.3 eV from the middle of the gap.", "Fe2's d shell holds 5.31 electrons with its share of the bonds (6.18 in the bands), and that number fluctuates by ±0.52. Electrons in each orbital, lowest level first (x lies along a, and z at right angles to a and b): dxz and dyz 1.03 × 2; dx²−y² and dxy 1.09 × 2; dz² 1.07.", "Fe2's moment is 4.69 μB at any instant, as a root mean square along one axis, and 4.66 μB of that lasts rather than being screened. Its d states peak at about −3.9, −2.9 and +2.4 eV from the middle of the gap.", "Fe3's d shell holds 5.28 electrons with its share of the bonds (6.15 in the bands), and that number fluctuates by ±0.50. Electrons in each orbital, lowest level first (x lies along a, and z at right angles to a and b): e 1.03 × 2; t₂ 1.07 × 2; t₂ (dz²) 1.07.", "Fe3's moment is 4.73 μB at any instant, as a root mean square along one axis, and 4.70 μB of that lasts rather than being screened. Its d states peak at about −3.1 and +2.6 eV from the middle of the gap.", "Fe4's d shell holds 5.30 electrons with its share of the bonds (6.12 in the bands), and that number fluctuates by ±0.51. Electrons in each orbital, lowest level first (x lies along a, and z at right angles to a and b): t₂g 1.03 × 2; t₂g (dz²) 1.03; eg 1.10 × 2.", "Fe4's moment is 4.71 μB at any instant, as a root mean square along one axis, and 4.68 μB of that lasts rather than being screened. Its d states peak at about −4.1, −1.9, +2.5 and +3.2 eV from the middle of the gap.", "Fe5's d shell holds 5.28 electrons with its share of the bonds (6.17 in the bands), and that number fluctuates by ±0.50. Electrons in each orbital, lowest level first: t₂g 1.03; t₂g 1.03; t₂g 1.03; eg 1.10; eg 1.09.", "Fe5's moment is 4.73 μB at any instant, as a root mean square along one axis, and 4.70 μB of that lasts rather than being screened. Its d states peak at about −4.2, −2.2, +2.5 and +3.2 eV from the middle of the gap. Peaks that lie over 1 eV away are rough, and may merge. A broad band may give none, though it holds many states. The gap is found from a self-energy that is continued from imaginary frequencies, so gaps that differ by under about 0.4 eV may differ only by noise."]}, "run_times": {"this_calculation": ["Quantum ESPRESSO, DFPT@PBEsol linear-response Hubbard U with its ground state (64 atoms, 5 perturbed atoms, coarse k- and q-meshes): 10 h on 16 vCPUs (Intel Xeon)."]}}